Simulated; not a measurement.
{"formula": "Zn2Te3O8", "space_group": "C2/c", "property": "the electronic and static permittivities, Born charges and optical vibrations at Γ", "method": {"name": "the dielectric response, starting from the crystal as relaxed in PBE+D3", "program": "our DFT code", "run_in": "PBE+D3", "as_run": ["Our DFT code calculated the response to a field and the vibrations at Γ by perturbation theory in PBE+D3, for the relaxed crystal. The k-mesh may be coarse for the vibrations. It wasn't refined further, since a small error in their forces would change the static permittivity by under 4%."], "by_quantity": ["birefringence: PBE+D3, of the electrons alone, at long wavelengths; in size", "refractive index: PBE+D3, of the electrons alone, at long wavelengths"], "in_general": "Perturbation theory gives the electronic permittivity and, except in most magnets, the Born charges. Where it can't take the ground state's functional, another stands in. Harmonic vibrations give the ions' part. Against measurements, r²SCAN's electronic permittivity was typically 5% off (HSE06's 2%), at worst 31% high or 66% low, and the top frequency 3%. Across 120 crystals, r²SCAN's static permittivity was typically 4% off below 20, and 21% above. Our DFT code gives the electrons' response and force constants. A repeat uses VASP. Our own scripts take slopes where runs give only forces or Berry phases, impose symmetry and sum rules, find the modes, and apply Gonze and Lee's formulas."}, "caution": "Some of these results are doubtful; see the notes after them.", "values": {"electronic_permittivity": 4.5, "static_permittivity": 18.7, "refractive_index": 2.122, "birefringence": 0.286, "lowest_optical_vibration_at_Γ_in_cm⁻¹": 49, "highest_vibration_at_Γ_without_the_longitudinal_shift_in_cm⁻¹": 713, "highest_vibration_at_Γ_with_the_longitudinal_shift_in_cm⁻¹": 722}, "structure": {"cell": {"a": 12.641, "b": 5.227, "c": 11.825, "beta": 99.68}, "sites": [["Zn", "8f", 0.2287, 0.2136, 0.3434], ["Te", "4e", 0, 0.8537, 0.25], ["Te", "8f", 0.135, 0.1999, 0.0517], ["O", "8f", 0.0821, 0.0792, 0.3569], ["O", "8f", 0.1125, 0.1161, 0.6378], ["O", "8f", 0.1932, 0.3842, 0.1876], ["O", "8f", 0.233, 0.5182, 0.4621]], "relaxed_in": "PBE+D3", "starting_structure": "a measured one from the Crystallography Open Database"}, "notes_on_the_results": {"notes": ["Our DFT code calculated the response to a field and the vibrations at Γ by perturbation theory in PBE+D3, for the relaxed crystal. The k-mesh may be coarse for the vibrations. It wasn't refined further, since a small error in their forces would change the static permittivity by under 4%.", "Electronic permittivity ε∞, with the ions held: 4.02 along b, and from 4.24 to 5.25 in the plane of a and c, with a mean of 4.50. Well below the gap and above the vibrations, the mean gives a refractive index of 2.122, and the birefringence is 0.286.", "Born charges in e, as means over directions, with their range over an element's sites: Zn +2.49, Te +3.85 to +3.98, O −2.36 to −1.93.", "Static permittivity, with the ions free and the cell held: 11.1 along b, and from 15.2 to 29.7 in the plane of a and c, with a mean of 18.7. Of the 14.2 that the ions add to the mean, 3.63 comes from the vibration at 203 cm⁻¹ (kinetic energy 53% O, 24% Te and 22% Zn), 1.49 from that at 137 cm⁻¹ (61% Te, 20% Zn and 19% O) and 1.35 from that at 246 cm⁻¹ (47% O, 38% Zn and 15% Te). The lowest vibration that adds 0.1 or more is at 52 cm⁻¹ (56% Te and 35% O), and adds 0.23. The polar vibrations' mean frequency, weighted by what each adds and taken over inverse squares, is 154 cm⁻¹.", "Optical vibrations at Γ, without the longitudinal shift, run from 49 to 713 cm⁻¹, and number 75. The lowest one's kinetic energy is 53% Te, 27% Zn and 21% O, and the highest one's 90% O. With the field that a long polar wave brings, the highest frequency in any direction is 722 cm⁻¹."]}, "run_times": {"this_calculation": ["Our DFT code, PBE+D3 DFPT Γ-point phonons, permittivity and Born charges with their ground state (26 atoms, 24 k-points, 96-point k-mesh for the field's response in a reduced basis): 9.7 min on 16 vCPUs (Intel Xeon)."]}}